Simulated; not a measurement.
{"formula": "BaAg2Au9", "space_group": "R-3m", "property": "optical response and colour of a metal", "method": {"name": "r²SCAN", "program": "dft", "known_error": "In our tests on 21 metals, its reflectance near 633 nm missed the measured one by 4 percentage points in the median, but by 19 to 28 in copper, TiN and AuAl₂, and in an earlier test by 38 in VN."}, "notes": ["The spectrum is that of independent particles, without local fields or spin–orbit coupling. The free electrons' damping isn't calculated, but taken as 0.1 eV. The transitions between bands are smeared by 0.1 eV, and their lifetimes, which would smooth peaks and dips, are left out.", "A reflectance is a flat surface's at normal incidence, and the colour is that of its mirror reflection in daylight. They and ε are means over polarisations. The film is free-standing and has that mean ε, and the sunlight is AM1.5G. The sphere is far smaller than the wavelength, and a value for a range is a mean over photon energy.", "r²SCAN puts the filled d bands of Au too high, so any transitions from them begin too low, in a true metal by some tenths of an eV.", "The lowest plasmon is taken as the first energy at which ε₁ rises through zero with an ε₂ under 2, or under 5 if that zero is sharp."], "structure": {"cell": {"a": 5.634, "c": 26.865}, "sites": [["Ba", "3a", 0, 0, 0], ["Ag", "6c", 0, 0, 0.1521], ["Au", "3b", 0, 0, 0.5], ["Au", "6c", 0, 0, 0.3337], ["Au", "18h", 0.1637, 0.8363, 0.2466]], "relaxed_in": "r²SCAN", "starting_structure": "a calculated one from the Alexandria database"}, "values": {"unscreened_plasma_energy_of_free_electrons_eV": 4.96, "least_unscreened_plasma_energy_over_polarisations_eV": 4.58, "polarisation_of_plasmon_and_onset": "along c", "lowest_plasmon_eV": null, "interband_onset_eV": null, "reflectance_percent": {"450 nm": 47, "550 nm": 57, "633 nm": 63, "650 nm": 63}, "permittivity_at_633_nm": {"ε1": -8.2, "ε2": 14}, "interband_ε2": {"0.5 eV": 70, "0.75 eV": 25, "1 eV": 23, "1.25 eV": 23, "1.5 eV": 21, "2 eV": 13, "3 eV": 8.4, "5 eV": 4.6}, "plasmonic_quality_−ε1/ε2_at_633_nm": 0.58, "colour_CIELAB": {"L*": 80, "a*": 1, "b*": 11, "C*": 11}, "sunlight_absorbed_by_an_opaque_piece_percent": 37, "daylight_through_a_10_nm_film_percent": 35, "width_of_hyperbolic_range_eV": 0.0, "absorption_of_a_small_sphere_in_water_um2_per_um3": {"400 to 700 nm": 26, "700 to 1350 nm": 5.2}, "mean_interband_ε2_from_800_to_2500_nm": 27}, "ground_state": {"method": "r²SCAN", "program": "dft", "energy_above_hull_meV_per_atom": 46, "magnetic_order": "none"}, "notes_on_the_results": {"notes": ["The free electrons' plasma energy is 4.96 eV (4.6 across c and 5.6 along c). The plasmon is given for light polarised along c, where the crystal conducts best. That polarisation's ε₁ first rises through zero at 5.35 eV, but with an ε₂ of 3.2 that is too damped to count as a plasmon. With such a loss a zero counts only if its width is under a fifth of its energy, and this one's width is 3.53 eV. That polarisation has no plasmon up to 21 eV.", "For light polarised along c, the ε₂ of the transitions between bands is already over 1 at 0.3 eV, the lowest energy that is looked at, so no onset is given.", "At 633 nm, depending on the polarisation, it reflects 61% across c and 68% along c, a contrast of 7 points.", "The absorption of a small sphere of it in water has no strong, clear peak between 0.5 and 5 eV, but rises to 84 μm² per μm³ by 5 eV. The sphere's plasmon needs ε₁ near −3.5 and a small ε₂.", "From 5.36 eV to 5.86 eV, ε₁ is negative for one polarisation and positive for another, and that is the widest of several such stretches. But to count as hyperbolic it has to be larger in size than ε₂ in both, and no such range is 0.05 eV wide. Within that stretch it comes nearest at 5.68 eV, where ε is −0.40 + 3.6i across c and 0.37 + 3.2i along c."]}, "run_times": {"this_property": ["r²SCAN single point with independent-particle optics (12 atoms, 256 k-points, 187 bands, k·p interpolation between the k-points): 2.6 min on 4 vCPUs (Intel Xeon)."]}}